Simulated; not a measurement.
{"formula": "CuAlTe2", "space_group": "Pm", "property": "spin–orbit splittings at the band edges", "method": {"name": "r²SCAN with spin–orbit coupling", "program": "dft", "known_error": "In our tests on 11 semiconductors with no atom heavier than tellurium, r²SCAN's split-off energies were typically 5% under the measured ones (in Carrier and Wei, arXiv:cond-mat/0403409), while its gaps are usually too narrow, and its spin splittings have had only one test against measurement (Sakano et al., arXiv:1205.3005)."}, "notes": ["The bands, and so the gap, were made self-consistent with spin–orbit coupling, with no atom moved.", "Coordinates of k are in the reciprocal axes of the conventional cell.", "The remaining notes are on the crystal's structure and ground state.", "r²SCAN+rVV10 puts Cu's and Ag's filled d levels too high, so such a compound's gap is typically 0.6 to 1.1 eV too narrow, and can close.", "With spin–orbit coupling a gap in r²SCAN+rVV10 is usually too narrow, so it needn't be nearer the real one than the gap without."], "caution": "Some of these results are doubtful; see the notes after them.", "structure": {"cell": {"a": 4.091, "b": 4.085, "c": 6.309, "beta": 90.81}, "sites": [["Cu", "1a", 0, 0, 0], ["Al", "1b", 0.4561, 0.5, 0.9987], ["Te", "1a", 0.4845, 0, 0.7301], ["Te", "1b", 0.9565, 0.5, 0.2677]], "relaxed_in": "r²SCAN+rVV10", "starting_structure": "a calculated one from the Alexandria database"}, "values": {"r²SCAN_gap_without_the_coupling_eV": 1.11, "r²SCAN_gap_with_the_coupling_eV": 0.95, "valence_top_at": "Γ", "conduction_bottom_at": "near k = (0.5, 0.49, 0)", "valence_spin_splitting_meV": 0, "valence_spin_splitting_coefficient_α_eV_Å": 0.15, "conduction_spin_splitting_meV": 4, "conduction_spin_splitting_coefficient_α_eV_Å": 0.14}, "measured": ["Measured on CuAlTe2 (I-42d): band gap 2.06 eV (approximate)."], "ground_state": {"method": "r²SCAN+rVV10", "program": "dft", "energy_above_hull_meV_per_atom": 55, "magnetic_order": "none"}, "notes_on_the_results": {"notes": ["Without the coupling, the valence edge at Γ has three levels within 737 meV. With it, the second pair of levels there lies 285 meV lower than the first, and the third 1.02 eV lower. The closest fit to one threefold level has a split-off energy of 603 meV. That doesn't count as a value, since levels so far apart may be unrelated, and fit by chance.", "Without the coupling, the conduction edge isn't a threefold level that lies clear of the other bands, so it gets no split-off energy.", "Spins at the valence edge: the band's two branches lie within 1 meV of each other. Near Γ they part by 2αk, with a linear coefficient α of 0.15 eV Å across [2 0 3] and next to nothing along it. The spins keep mostly to one axis, roughly along [1 0 −3]. Their component along it makes up 91% of their squared length, with each direction of k weighted by its splitting squared. By the same measure, Rashba's pattern makes up 65%. But the spin–orbit field that splits the branches keeps less to one axis than the spins do, since they follow it more fully along some axes than along others. The field's share, which is the largest α² over the sum of α² along α's three principal axes, is 57%, and counts as the overall share.", "Spins at the conduction edge: the band's two branches lie 4.4 meV apart. The edge lies 0.016 Å⁻¹ from the zone-boundary point k = (0.5, 0.5, 0), where time reversal makes them meet, and 1.0 meV lower than the band there. Near that point they part by 2αk, with a linear coefficient α of 0.14 eV Å along [0 1 0] and next to nothing across it. The spins keep mostly to one axis, along [1 0 −3]. Their component along it makes up 91% of their squared length, with each direction of k weighted by its splitting squared. By the same measure, Rashba's pattern makes up 27%.", "The remaining notes are on the crystal's structure and ground state.", "The crystal lies 55 meV per atom above another structure of this formula, a measured one (COD 1542203) in space group I-42d."]}, "run_times": {"this_property": ["r²SCAN single point, 2 runs (4 atoms): 8 s (90 k-points) and 15 s (360 k-points) on 4 vCPUs (AMD EPYC).", "r²SCAN single point with band energies, 2 runs (4 atoms, 90 k-points): 9 s (bands at 36 k-points) and 11 s (bands at 180 k-points) on 4 vCPUs (AMD EPYC).", "r²SCAN+SOC single point with band energies (4 atoms, 90 k-points, with a search for the band edges over many further k-points): 8 s on 16 vCPUs (AMD EPYC).", "Together these used 5.0 vCPU-minutes."]}}